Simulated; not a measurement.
{"formula": "TlHoSiS4", "space_group": "P2_1/m", "property": "orbital make-up of the electronic states", "method": {"name": "r²SCAN+rVV10, with Löwdin's projections of the states", "program": "our DFT code", "known_error": "In our tests on 61 crystals, our DFT code and VASP agreed within 0.05 eV on a centre and 1 point on a share nine times in ten, but another choice of orbitals often changes a share by 10 to 60% of itself, and typically moves a centre by 0.1 eV, or by 0.3 for an early metal's d and 0.7 for a metal's p."}, "notes": ["Our DFT code projects the states on free atoms' orbitals, made orthogonal by Löwdin's method, and our own script averages over energy, so counts and shares are approximate.", "A shell's centre is the mean energy of the middle 80% of its filled states, over all its element's atoms, and its marks are the means around their 10% and 90% points. Its count includes its share of the bonds, so a formally empty shell has one too.", "Energies are from the valence-band top, and states are counted down to −17 eV. A shell may have gaps between its marks, so its centre is a mean and needn't be a level. Weight in a distant band can pull a mark far out, and the centre too.", "The shares of the highest filled and the lowest empty state are means over any states that are degenerate with them. Those within 0.3 eV can differ, since a flatter band nearby can outweigh that state.", "The rest of the states lies in shells that aren't named, such as most elements' outer s, or in no orbital, as between the atoms. Most metals' empty p shells aren't projected on, so their neighbours' counts and shares take in part of that weight.", "The d shell of Ho is wide enough to take in part of the neighbours' states, so its weight in the filled states can be too high.", "These states are calculated without spin–orbit coupling, which would split Tl 6p.", "The remaining notes are on the crystal's structure and ground state.", "Ho is calculated as trivalent, with its 4f electrons held in the core, so their moment and levels are left out. Its PAW file is pslibrary's, regenerated with an added f projector that was set by agreement with VASP.", "The gap in r²SCAN+rVV10 is usually too narrow, but the 4f levels that are left out, above all Pr's and Tb's, can really lie inside a wide gap, and make the real one narrower still.", "With spin–orbit coupling a gap in r²SCAN+rVV10 is usually too narrow, so it needn't be nearer the real one than the gap without.", "The ground state's values with spin–orbit coupling are our DFT code's without it, plus the changes that VASP finds in r²SCAN, since our DFT code can't add it with our PAW files that hold 4f electrons in the core."], "caution": "The crystal's structure or ground state is in some doubt; see the notes after the results.", "structure": {"cell": {"a": 6.304, "b": 6.49, "c": 8.577, "beta": 108.29}, "sites": [["Tl", "2e", 0.2427, 0.25, 0.4352], ["Ho", "2e", 0.2696, 0.25, 0.9475], ["Si", "2e", 0.7184, 0.25, 0.8239], ["S", "2e", 0.912, 0.25, 0.6649], ["S", "2e", 0.922, 0.25, 0.0727], ["S", "4f", 0.5056, 0.0033, 0.2124]], "relaxed_in": "r²SCAN+rVV10", "starting_structure": "a calculated one from the Alexandria database"}, "values": {"filled_shells": {"Tl 6s": {"electrons_per_atom": 1.9, "centre_eV": -3.71, "lower_mark_eV": -5.4, "upper_mark_eV": -0.9}, "Tl 6p": {"electrons_per_atom": 0.8, "centre_eV": null, "lower_mark_eV": null, "upper_mark_eV": -1.1}, "Ho 5d": {"electrons_per_atom": 1.7, "centre_eV": null, "lower_mark_eV": null, "upper_mark_eV": -0.9}, "Si 3p": {"electrons_per_atom": 2.2, "centre_eV": null, "lower_mark_eV": null, "upper_mark_eV": -2.8}, "S 3p": {"electrons_per_atom": 4.7, "centre_eV": -2.12, "lower_mark_eV": -4.9, "upper_mark_eV": -0.6}}, "shares_within_0.3_eV_of_the_valence_band_top_percent": {"S 3p": 90, "Tl 6s": 5, "Ho 5d": 1, "Tl 6p": 1, "the rest": 2}, "shares_within_0.3_eV_of_the_conduction_band_bottom_percent": {"Ho 5d": 37, "Tl 6p": 24, "S 3p": 10, "Si 3p": 3, "the rest": 25}, "shares_of_the_highest_filled_state_percent": {"S 3p": 98, "the rest": 2}, "shares_of_the_lowest_empty_state_percent": {"Tl 6p": 54, "Ho 5d": 9, "S 3p": 7, "Si 3p": 4, "the rest": 27}}, "ground_state": {"method": "r²SCAN+rVV10", "program": "our DFT code", "energy_above_hull_meV_per_atom": 0, "magnetic_order_without_4f_moments": "none"}, "notes_on_the_results": {"notes": ["Part of Tl 6p lies far down, among the s bands, which pull its lower mark down to −12.9 eV, and can pull its centre too, which comes out at −4.40 eV, so neither is given as a value.", "Part of Ho 5d lies far down, among the s bands, which pull its lower mark down to −12.1 eV, and can pull its centre too, which comes out at −3.46 eV, so neither is given as a value.", "Part of Si 3p lies far down, among the s bands, which pull its lower mark down to −12.3 eV, and can pull its centre too, which comes out at −6.77 eV, so neither is given as a value.", "The remaining notes are on the crystal's structure and ground state.", "The ground state's band edges weren't searched for again with spin–orbit coupling, so its gap with that may be too wide."]}, "run_times": {"this_property": ["Our DFT code, r²SCAN+rVV10 single point with density of states (14 atoms, 60 k-points, 630-point k-mesh for the density of states): 36 s on 16 vCPUs (Intel Xeon)."]}}